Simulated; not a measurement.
{"formula": "CsLaW2O8", "space_group": "C2/c", "property": "spin–orbit splittings at the band edges", "method": {"name": "r²SCAN with spin–orbit coupling", "program": "dft", "known_error": "In our tests on 11 semiconductors with no atom heavier than tellurium, r²SCAN's split-off energies were typically 5% under the measured ones (in Carrier and Wei, arXiv:cond-mat/0403409), while its gaps are usually too narrow, and its spin splittings have had only one test against measurement (Sakano et al., arXiv:1205.3005)."}, "notes": ["The bands, and so the gap, were made self-consistent with spin–orbit coupling, with no atom moved.", "The crystal has an inversion, which with time reversal keeps every level twofold, so no band's spins are split.", "Coordinates of k are in the reciprocal axes of the conventional cell.", "The remaining notes are on the crystal's structure and ground state.", "In a wide-gap oxide of Ti, V, Nb, Ta, Mo or W, the gap in r²SCAN is typically 0 to 15% below the measured edge of absorption, by our tests."], "values": {"r²SCAN_gap_without_the_coupling_eV": 4.21, "r²SCAN_gap_with_the_coupling_eV": 4.17, "valence_top_at": "Γ", "conduction_bottom_at": "near k = (0, 0.5, 0)", "valence_spin_splitting_meV": 0, "valence_spin_splitting_coefficient_α_eV_Å": 0, "conduction_spin_splitting_meV": 0, "conduction_spin_splitting_coefficient_α_eV_Å": 0}, "structure": {"cell": {"a": 10.974, "b": 10.924, "c": 7.762, "beta": 130.3}, "sites": [["Cs", "4e", 0, 0.1952, 0.25], ["La", "4e", 0, 0.7738, 0.25], ["W", "8f", 0.1884, 0.4978, 0.7272], ["O", "8f", 0.0244, 0.3968, 0.9745], ["O", "8f", 0.1396, 0.0733, 0.7022], ["O", "8f", 0.1827, 0.4348, 0.4291], ["O", "8f", 0.2343, 0.1539, 0.143]], "relaxed_in": "r²SCAN", "starting_structure": "a calculated one from the Materials Project"}, "ground_state": {"method": "r²SCAN", "program": "dft", "energy_above_hull_meV_per_atom": 0, "magnetic_order": "none"}, "notes_on_the_results": {"notes": ["Without the coupling, neither edge is a threefold level that lies clear of the other bands, so no split-off energy is given."]}, "run_times": {"this_property": ["r²SCAN+SOC single point with band energies (24 atoms, 3×3×3 k-mesh, with a search for the band edges over many further k-points): 17 s on 16 vCPUs (Intel Xeon)."]}}